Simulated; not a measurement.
{"formula": "Ca3CoIrO6", "space_group": "R-3c", "property": "surface energy and band edges", "of": {"face": "(1 0 -1 1)", "terminations": ["O, with CaCo at 0.30 Å beneath it as cut", "Ca, with O at 0.15 Å beneath it as cut"]}, "method": {"name": "r²SCAN on a slab, with HSE06 for the band edges that are marked so", "program": "dft", "known_error": "Magnets with a gap are untested, and on ten faces of other crystals ionisation energies were on average 0.8 eV too low in r²SCAN and 0.4 eV off in HSE06, and up to 1.7 and 1.1 too low."}, "notes": ["The slab was started in the crystal's magnetic order, and no other was tried at the face.", "The moments are sizes, for each element's outermost atoms, however deep those lie. Each is within a sphere whose radius is about 0.4 of its atom's shortest bond, so a change in that bond at the face changes the value by that alone.", "The cut breaks 24.2 Ca–O (2.30 to 2.64 Å), 4.8 Co–O (2.06 to 2.18 Å) and 2.4 Ir–O (2.00 Å) bonds per nm², for the two new faces together.", "The slab's two sides differ, so its energy and stress are their means, and any pair of numbers is in the order of the terminations.", "The slab's atoms weren't shaken in DFT, so any distortion that orders the orbitals at the face may have been missed. In our tests with a U on six faces whose ions have a choice of orbitals, shaking lowered two surface energies, by 12 and 23%.", "The slab is bare and stoichiometric. A learned potential (PET-OMat) chose its cut and starting positions, from which r²SCAN relaxed it, with its middle held. A reconstruction may have been missed.", "The values leave out spin–orbit coupling.", "The remaining notes are on the crystal's structure and ground state.", "The magnetic orders were compared without spin–orbit coupling, which is strong on Ir, and can change which is lowest.", "r²SCAN can choose the wrong magnetic order, or give one to a crystal that really has none."], "caution": "Some of these results are doubtful; see the notes after them.", "values": {"mean_surface_energy_J_per_m2": 1.24, "ionisation_energy_eV": [3.74, 3.9], "electron_affinity_eV": [3.37, 3.53], "ionisation_energy_hse06_eV": [4.59, 4.89], "electron_affinity_hse06_eV": [2.95, 3.25], "mean_tensile_surface_stress_averaged_over_directions_N_per_m": 1.1, "outer_atoms_move_out_from_slab_middle_A": [{"O": -0.02}, {"Ca": -0.24}], "moment_within_spheres_of_topmost_atoms_μB": [{"Co": 2.5, "Ir": 0.25}, {"Co": 2.66, "Ir": 0.37}], "their_moment_within_spheres_in_the_crystal_μB": [{"Co": 2.63, "Ir": 0.4}, {"Co": 2.63, "Ir": 0.4}]}, "structure": {"cell": {"a": 9.173, "c": 10.808}, "sites": [["Ca", "18e", 0.3649, 0, 0.25], ["Co", "6a", 0, 0, 0.25], ["Ir", "6b", 0, 0, 0], ["O", "36f", 0.0231, 0.1813, 0.3839]], "relaxed_in": "r²SCAN", "starting_structure": "a calculated one from the Materials Cloud three-dimensional crystals database, as copied in the data set Massive Atomic Diversity", "slab": {"atoms": 132, "thickness_A": 19.1, "surface_cell": {"a": 8.96, "b": 9.21, "gamma": 90.0}}}, "ground_state": {"method": "r²SCAN", "program": "dft", "energy_above_hull_meV_per_atom": 64, "magnetic_order": "antiferromagnetic"}, "notes_on_the_results": {"notes": ["Relaxing moves O atoms by up to 1.4 Å, so the values are of a face that has rearranged, and may no longer end as it was cut.", "In r²SCAN+U (U = 2.3 eV on Co) the crystal has a gap of 0.49 eV. Here it's relaxed and cut without the U, which our slabs keep only for closed shells, or for magnets with a clear gap. The slab's d or f electrons may still have settled in other orbitals than the crystal's, which isn't checked directly.", "The remaining notes are on the crystal's structure and ground state.", "In its magnetic order, a distortion strains the crystal by up to 0.6% and shifts atoms by up to 0.07 Å, which is averaged out in the structure that is given.", "The ground state's band edges weren't searched for again with spin–orbit coupling, so its gap with that may be too wide.", "Without a U, the gap in r²SCAN of a compound with moments on an open d shell can be several times too narrow."]}, "run_times": {"this_property": ["The learned potential PET-OMat, first guess at the structure, which DFT may not use (44 atoms): 17 s on 4 vCPUs (Intel Xeon).", "The learned potential PET-OMat, screening and relaxations of candidate slabs, 4 runs: from 91 s (at most 96 atoms, 1 face) to 9.8 min (at most 200 atoms, 4 faces) on 16 vCPUs, summing to 21 min.", "r²SCAN relaxation in a fixed cell, 6 runs (spin-polarised, cell with vacuum): from 4.5 min (88 atoms, 12 k-points, 6 steps) to 39 min (132 atoms, 9 k-points, 10 steps) on 16 vCPUs (Intel Xeon), summing to 2.0 h.", "r²SCAN single point, 14 runs (spin-polarised): from 43 s (44 atoms, 80 k-points) to 29 min (132 atoms, 20 k-points, cell with vacuum) on 16 vCPUs (Intel Xeon), summing to 2.3 h.", "r²SCAN single point with band energies, 5 runs (spin-polarised): from 26 s (44 atoms, 16 k-points, bands at 1 k-point) to 23 min (132 atoms, 20 k-points, bands at 17 k-points, cell with vacuum) on 16 vCPUs (Intel Xeon), summing to 58 min.", "HSE06 single point with band energies (44 atoms, 16 k-points, bands at 3 k-points, spin-polarised): 2.3 min on 32 vCPUs (Intel Xeon).", "HSE06 single point, 3 runs (88 atoms, spin-polarised, cell with vacuum): from 23 min (4 k-points) to 39 min (6 k-points) on 16 vCPUs (Intel Xeon), summing to 85 min.", "Together these used 115 vCPU-hours.", "These runs were for 3 cuts of its faces together."]}}